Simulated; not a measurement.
{"material": "amorphous SiO₂/largely crystalline HfO₂ with an oxide layer of 50% Ce and 50% Sn", "family": "dipole layers between amorphous silica and largely crystalline hafnia", "design": {"dopant": "Sn", "codopant": "Ce", "share": 50}, "added_cations_1e14_per_cm2": {"Ce": 3.63, "Sn": 3.63}, "method": "Learned potentials made this structure. NEP89 quenched the two films, and PET-MAD relaxed them, and then, with every mass set to 25 u, melted the middle of the stack at 5000 K, held it at 3200 K for 4.5 ps, cooled it to 1400 K in 9 ps and then to 100 K, and relaxed it. r²SCAN at 500 eV (PAW, Γ point, dipole correction) then relaxed it for up to 12 steps, towards 0.12 eV/Å. Atoms tagged 0 stayed where the potentials put them, and those tagged 2 moved as one body. The undoped stacks' and crystalline oxides' values were calculated beforehand in the DFT code, with the same PAW files. A threshold shift is the vacuum step of a blank, which is the same stack with a layer of HfO₂, less this stack's.", "check_against_measurements": "This method missed its check: for six elements, differences between mean shifts were 0.32 V off, where 0.25 was allowed and predicting no change gives 0.44. That supports a large change's direction, and not its size. The other quantities are unchecked. No measured shift was compared for Ce. No measured shift was compared for Sn.", "limits": "There is no silicon channel, gate metal or fixed charge, and the layer was put at the interface by hand. The potentials have no explicit long-range electrostatics. PET-MAD's energies favour large dipoles more than r²SCAN's do, so it probably exaggerates differences between layers. The slab's free faces can set its gap. The melt's height is fixed by an assumed volume for each oxide, which the added thickness mostly repeats.", "note": "This is one small glass. Its step scatters from glass to glass by 0.6 to 1.2 V, depending on the layer, so only the mean of many is a prediction. A state's shares are as the DFT code divides it among the atoms, and another division would give other shares.", "zero_of_the_shifts": "The blank only adds HfO₂ to HfO₂, which should shift nothing, yet its vacuum step lies 0.26 ± 0.05 V from that of the stack with no layer, for an unknown cause. So the zero of these shifts is unsure by about that much, and those from the blank were mostly more negative than the measured ones.", "threshold_shift_of_all_cells_V": {"mean": -0.331, "standard_error": 0.055, "cells": 119, "mean_from_the_stack_with_no_layer": -0.073}, "r2SCAN": {"vacuum_step_hafnia_less_silica_eV": -1.15, "slab_gap_eV": 1.012, "highest_filled_state_shares": {"Si": 0.0, "O": 0.95, "Hf": 0.05, "Sn": 0.0, "Ce": 0.0}, "lowest_empty_state_shares": {"Si": 0.0, "O": 0.03, "Hf": 0.0, "Sn": 0.0, "Ce": 0.97}, "threshold_shift_V": -0.358, "largest_force_left_eV_per_angstrom": 1.183, "dopants": {"Ce": {"effective_coordination_number": 4.22, "oxygen_bond_angstrom": 2.188, "share_of_its_oxygens_on_Si": 0.31, "share_of_its_oxygens_on_Hf": 0.5}, "Sn": {"effective_coordination_number": 4.85, "oxygen_bond_angstrom": 2.019, "share_of_its_oxygens_on_Si": 0.47, "share_of_its_oxygens_on_Hf": 0.35}}, "Si_O_Si_bridges": 42, "oxygens_on_one_Si": 12, "O_O_bonds": 0}, "structure_from_the_learned_potentials": {"cell_angstrom": [10.5, 10.5, 30.0], "elements": "Si O O O O O O Si O Si O O Si O Si Si O O O O O O O Si O Si Si Si O Si O O Si O Si O O O Si Si O O O O O O Si Si O O O O O O Si Si O O O O O Si Si O O O O Si O Si O Si O Hf Hf O Hf Hf Hf O O Hf Hf O O Hf Hf O Hf O O O O O O O Hf O Hf Hf O O O Hf O O O O O O Hf O O Hf O O O Hf O O O Hf O O O Hf O Hf O O O O O O O Hf Hf O Hf Hf O O O O O O Sn Sn O Sn O O O Ce O O O Ce O O O O O O O Sn Ce Ce", "tags": "000101010101000101100110101010011100000101101001111000110010110010111110122221212221221211212122211112212211221111111222222112211121212112212111111111111111111111111111", "positions_angstrom": [[4.192, 7.309, 6.578], [10.113, 2.678, 7.254], [5.676, 0.878, 5.456], [4.279, 4.719, 12.589], [7.445, 2.252, 6.962], [7.157, 6.596, 18.385], [2.158, 2.069, 6.733], [3.454, 8.435, 11.442], [2.629, 6.923, 6.351], [0.779, 3.613, 11.497], [1.363, 6.406, 8.679], [4.842, 6.028, 10.344], [7.486, 5.762, 8.913], [6.693, 7.176, 8.8], [5.198, 10.013, 6.275], [7.91, 0.407, 10.019], [8.448, 8.192, 6.712], [7.721, 5.144, 10.328], [0.284, 6.243, 13.627], [10.499, 6.681, 6.311], [5.989, 3.708, 5.588], [4.338, 2.792, 10.211], [2.229, 7.633, 10.72], [3.377, 1.341, 7.528], [8.445, 0.249, 11.542], [1.363, 6.176, 7.051], [7.078, 7.54, 13.485], [5.959, 2.256, 6.339], [3.063, 9.838, 11.996], [1.162, 3.162, 7.414], [6.44, 9.789, 7.297], [0.174, 4.135, 15.449], [1.2, 6.45, 10.315], [8.64, 7.528, 13.055], [8.837, 1.728, 7.559], [5.156, 6.067, 6.219], [8.263, 9.516, 9.115], [6.666, 4.734, 7.959], [5.213, 7.354, 9.416], [0.3, 5.732, 15.161], [4.788, 8.552, 5.672], [4.954, 1.485, 12.368], [1.513, 4.986, 10.973], [4.737, 2.256, 7.439], [6.324, 0.882, 10.111], [1.644, 3.34, 8.97], [6.424, 5.077, 6.364], [5.621, 2.07, 11.012], [6.726, 6.938, 14.975], [9.444, 10.377, 14.637], [5.99, 3.536, 14.119], [8.926, 6.031, 8.229], [8.643, 1.626, 9.167], [3.774, 10.405, 6.945], [4.466, 3.95, 14.023], [8.27, 4.009, 11.338], [4.245, 7.67, 8.176], [7.83, 5.786, 5.864], [4.799, 8.528, 10.477], [1.404, 4.589, 6.728], [9.746, 3.411, 10.891], [9.61, 6.356, 12.513], [8.938, 6.659, 6.719], [8.978, 0.225, 6.947], [0.665, 3.596, 13.078], [2.813, 1.052, 9.026], [10.244, 6.748, 11.052], [2.758, 2.45, 9.868], [1.9, 2.404, 11.231], [4.838, 6.098, 11.982], [6.96, 3.014, 11.412], [8.029, 9.513, 7.504], [6.649, 1.723, 19.43], [9.7, 1.528, 24.117], [4.452, 9.361, 23.016], [0.953, 7.922, 24.54], [6.201, 1.526, 24.118], [8.118, 3.239, 18.592], [9.7, 6.777, 24.116], [4.481, 9.557, 20.83], [2.702, 8.244, 22.724], [7.95, 9.364, 23.019], [2.701, 6.774, 24.113], [8.318, 1.884, 17.018], [0.948, 5.481, 24.483], [0.951, 4.11, 23.014], [9.606, 5.442, 20.387], [7.946, 5.484, 24.49], [2.681, 0.015, 20.379], [0.976, 9.591, 20.984], [7.952, 2.676, 24.543], [9.805, 9.764, 18.86], [6.201, 2.996, 22.728], [4.576, 0.344, 18.143], [7.952, 7.925, 24.544], [4.45, 7.922, 24.542], [7.949, 4.114, 23.017], [0.946, 1.843, 16.081], [8.253, 8.225, 19.257], [6.207, 0.11, 20.404], [8.066, 9.805, 20.861], [2.701, 2.994, 22.722], [4.449, 2.673, 24.542], [4.513, 8.441, 18.644], [7.946, 0.235, 24.492], [9.689, 0.275, 22.532], [1.225, 0.809, 13.382], [1.369, 1.577, 20.266], [0.953, 2.672, 24.541], [2.696, 0.27, 22.531], [2.602, 3.324, 20.375], [7.954, 4.232, 20.78], [4.381, 4.237, 20.862], [4.946, 2.444, 18.577], [3.738, 10.469, 14.854], [5.37, 2.276, 16.586], [6.145, 4.097, 18.758], [0.951, 9.36, 23.015], [9.7, 8.249, 22.728], [6.196, 0.274, 22.532], [0.948, 0.232, 24.485], [4.451, 4.112, 23.015], [2.697, 5.52, 22.53], [9.261, 1.99, 19.592], [7.91, 6.804, 20.681], [6.201, 6.774, 24.116], [6.195, 5.523, 22.53], [6.186, 5.551, 20.239], [10.146, 7.145, 19.38], [3.967, 1.684, 20.3], [4.451, 0.231, 24.487], [3.369, 7.091, 17.474], [6.202, 8.247, 22.728], [5.1, 8.668, 16.598], [9.688, 5.524, 22.531], [7.178, 2.765, 15.482], [10.004, 0.488, 20.46], [9.7, 2.998, 22.728], [2.701, 1.525, 24.115], [5.119, 0.167, 16.158], [4.45, 5.48, 24.486], [0.86, 9.155, 16.543], [7.692, 4.419, 16.476], [0.92, 4.359, 20.861], [6.31, 6.528, 12.467], [3.018, 3.396, 18.375], [7.854, 6.448, 16.568], [7.877, 0.178, 13.445], [6.651, 9.087, 13.362], [3.162, 0.921, 13.194], [9.544, 4.581, 18.619], [4.861, 6.917, 19.81], [2.598, 9.099, 18.932], [2.186, 3.563, 16.268], [6.754, 0.67, 15.074], [8.417, 8.478, 17.136], [1.75, 6.061, 15.836], [3.883, 7.16, 15.491], [8.564, 2.221, 13.937], [6.441, 9.179, 19.038], [3.325, 2.789, 14.265], [4.077, 4.966, 15.265], [8.712, 4.978, 12.588], [9.776, 6.546, 16.1], [3.892, 7.313, 12.623], [0.057, 2.105, 14.249], [9.498, 10.406, 16.745], [1.071, 7.74, 17.846]]}, "structure_after_r2SCAN": {"cell_angstrom": [10.5, 10.5, 30.0], "elements": "Si O O O O O O Si O Si O O Si O Si Si O O O O O O O Si O Si Si Si O Si O O Si O Si O O O Si Si O O O O O O Si Si O O O O O O Si Si O O O O O Si Si O O O O Si O Si O Si O Hf Hf O Hf Hf Hf O O Hf Hf O O Hf Hf O Hf O O O O O O O Hf O Hf Hf O O O Hf O O O O O O Hf O O Hf O O O Hf O O O Hf O O O Hf O Hf O O O O O O O Hf Hf O Hf Hf O O O O O O Sn Sn O Sn O O O Ce O O O Ce O O O O O O O Sn Ce Ce", "tags": "000101010101000101100110101010011100000101101001111000110010110010111110122221212221221211212122211112212211221111111222222112211121212112212111111111111111111111111111", "positions_angstrom": [[4.192, 7.309, 6.578], [10.113, 2.678, 7.254], [5.676, 0.878, 5.456], [4.305, 4.73, 12.543], [7.445, 2.252, 6.962], [7.256, 6.785, 18.252], [2.158, 2.069, 6.733], [3.489, 8.425, 11.432], [2.629, 6.923, 6.351], [0.764, 3.631, 11.564], [1.363, 6.406, 8.679], [4.852, 6.024, 10.328], [7.486, 5.762, 8.913], [6.693, 7.176, 8.8], [5.198, 10.013, 6.275], [7.912, 0.406, 10.0], [8.448, 8.192, 6.712], [7.729, 5.158, 10.332], [0.39, 6.343, 13.455], [10.499, 6.681, 6.311], [5.989, 3.708, 5.588], [4.315, 2.717, 10.323], [2.237, 7.65, 10.726], [3.377, 1.341, 7.528], [8.418, 0.28, 11.53], [1.363, 6.176, 7.051], [7.096, 7.608, 13.434], [5.959, 2.256, 6.339], [3.211, 9.852, 11.991], [1.162, 3.162, 7.414], [6.44, 9.789, 7.297], [1.079, 4.835, 15.567], [1.195, 6.472, 10.311], [8.66, 7.591, 13.026], [8.837, 1.728, 7.559], [5.156, 6.067, 6.219], [8.263, 9.516, 9.115], [6.666, 4.734, 7.959], [5.213, 7.354, 9.416], [0.72, 6.314, 15.03], [4.788, 8.552, 5.672], [5.213, 1.386, 12.43], [1.467, 5.017, 11.037], [4.737, 2.256, 7.439], [6.33, 0.89, 10.058], [1.644, 3.34, 8.97], [6.424, 5.077, 6.364], [5.682, 2.054, 11.011], [6.811, 7.059, 14.958], [9.457, 10.494, 14.337], [5.996, 3.625, 14.142], [8.926, 6.031, 8.229], [8.643, 1.626, 9.167], [3.774, 10.405, 6.945], [4.473, 4.013, 13.99], [8.287, 4.039, 11.351], [4.245, 7.67, 8.176], [7.83, 5.786, 5.864], [4.827, 8.53, 10.465], [1.404, 4.589, 6.728], [9.75, 3.408, 10.922], [9.627, 6.431, 12.446], [8.938, 6.659, 6.719], [8.978, 0.225, 6.947], [0.597, 3.482, 13.159], [2.813, 1.052, 9.026], [10.213, 6.806, 10.963], [2.73, 2.436, 9.89], [1.864, 2.425, 11.245], [4.871, 6.11, 11.96], [6.982, 3.036, 11.392], [8.029, 9.513, 7.504], [6.853, 1.907, 19.377], [9.927, 1.668, 23.98], [4.679, 9.502, 22.88], [1.18, 8.063, 24.404], [6.428, 1.667, 23.981], [8.363, 3.364, 18.634], [9.927, 6.918, 23.979], [4.678, 9.657, 20.703], [2.929, 8.385, 22.587], [8.177, 9.505, 22.883], [2.928, 6.915, 23.976], [8.418, 2.078, 17.011], [1.175, 5.622, 24.346], [1.178, 4.251, 22.878], [9.852, 5.654, 20.253], [8.173, 5.624, 24.353], [2.952, 0.206, 20.198], [1.229, 9.753, 20.817], [8.179, 2.817, 24.407], [9.863, 9.951, 18.706], [6.428, 3.137, 22.591], [4.622, 0.577, 18.257], [8.179, 8.066, 24.407], [4.677, 8.063, 24.405], [8.176, 4.254, 22.881], [0.641, 2.03, 15.885], [8.4, 8.389, 19.138], [6.368, 0.278, 20.297], [8.25, 9.945, 20.728], [2.928, 3.135, 22.586], [4.676, 2.814, 24.405], [4.712, 8.477, 18.666], [8.173, 0.375, 24.355], [9.916, 0.416, 22.396], [1.431, 0.657, 13.374], [1.597, 1.726, 20.07], [1.18, 2.813, 24.404], [2.923, 0.411, 22.394], [2.762, 3.456, 20.283], [8.196, 4.403, 20.669], [4.649, 4.326, 20.616], [5.152, 2.753, 18.656], [3.886, 10.694, 14.975], [5.527, 2.448, 16.635], [6.444, 4.299, 18.617], [1.178, 9.501, 22.879], [9.927, 8.389, 22.592], [6.423, 0.414, 22.395], [1.175, 0.372, 24.348], [4.678, 4.252, 22.878], [2.924, 5.66, 22.394], [9.508, 2.184, 19.654], [8.147, 6.967, 20.554], [6.428, 6.915, 23.98], [6.422, 5.664, 22.393], [6.437, 5.697, 20.144], [10.333, 7.342, 19.174], [4.218, 1.857, 20.349], [4.678, 0.372, 24.351], [3.566, 7.122, 17.443], [6.429, 8.388, 22.592], [5.232, 8.841, 16.626], [9.916, 5.664, 22.394], [7.287, 2.943, 15.454], [10.213, 0.57, 20.338], [9.928, 3.139, 22.592], [2.928, 1.666, 23.978], [5.232, 0.352, 16.318], [4.678, 5.621, 24.35], [0.871, 9.712, 16.54], [7.949, 4.632, 16.192], [1.126, 4.526, 20.723], [6.337, 6.542, 12.467], [3.158, 3.474, 18.277], [8.104, 6.594, 16.474], [7.685, 0.304, 13.38], [6.596, 9.133, 13.302], [3.348, 0.901, 13.196], [9.709, 4.779, 18.499], [5.068, 7.038, 19.877], [2.81, 9.217, 18.786], [2.288, 3.327, 16.171], [6.912, 0.7, 15.228], [8.515, 8.608, 17.0], [1.979, 7.26, 15.371], [4.257, 7.218, 15.517], [8.473, 2.291, 13.81], [6.598, 9.375, 18.898], [3.397, 2.784, 14.139], [3.963, 4.976, 15.221], [8.756, 5.042, 12.569], [10.05, 6.833, 16.008], [3.929, 7.313, 12.601], [-0.025, 1.77, 13.953], [9.394, 10.588, 16.589], [1.224, 8.13, 17.68]]}, "run_times": ["melt and quench of 2 cells with the learned potential PET-MAD, 64 runs (168 atoms): 2,200 to 5,643 s each on 4 vCPUs (AMD EPYC, Intel Xeon).", "r²SCAN relaxation, 127 runs (168 atoms): 482 to 7,716 s each on 16 vCPUs (AMD EPYC, Intel Xeon).", "HSE06 single point, 4 runs (168 atoms): 494 to 1,278 s each on 16 vCPUs (AMD EPYC, Intel Xeon)."]}